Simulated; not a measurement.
{"formula": "CdCr2O4", "space_group": "Fd-3m", "property": "the electronic and static permittivities, Born charges and optical vibrations at Γ", "method": {"name": "the dielectric response, starting from the crystal as relaxed in HSE06+D3", "program": "our DFT code", "run_in": "HSE06+D3", "as_run": ["Our DFT code calculated the response to a field and the vibrations at Γ by perturbation theory in HSE06+D3, for the relaxed crystal, in its magnetic order and averaged over that order's domains. The force constants come from a coarser k-mesh than usual, on which soft polar vibrations come out too soft."], "by_quantity": ["birefringence: HSE06+D3, of the electrons alone, at long wavelengths; in size", "refractive index: HSE06+D3, of the electrons alone, at long wavelengths"], "in_general": "Perturbation theory gives the electronic permittivity and, except in most magnets, the Born charges. Where it can't take the ground state's functional, another stands in. Harmonic vibrations give the ions' part. Against measurements, r²SCAN's electronic permittivity was typically 5% off (HSE06's 2%), at worst 31% high or 66% low, and the top frequency 3%. Across 120 crystals, r²SCAN's static permittivity was typically 4% off below 20, and 21% above. Our DFT code gives the electrons' response and force constants. A repeat uses VASP. Our own scripts take slopes where runs give only forces or Berry phases, impose symmetry and sum rules, find the modes, and apply Gonze and Lee's formulas."}, "notes": ["Our DFT code calculated the response to a field and the vibrations at Γ by perturbation theory in HSE06+D3, for the relaxed crystal, in its magnetic order and averaged over that order's domains. The force constants come from a coarser k-mesh than usual, on which soft polar vibrations come out too soft."], "values": {"electronic_permittivity": 4.44, "static_permittivity": 9.4, "refractive_index": 2.108, "birefringence": 0, "lowest_optical_vibration_at_Γ_in_cm⁻¹": 138, "highest_vibration_at_Γ_without_the_longitudinal_shift_in_cm⁻¹": 720, "highest_vibration_at_Γ_with_the_longitudinal_shift_in_cm⁻¹": 720}, "structure": {"origin_choice": 2, "cell": {"a": 8.541}, "sites": [["Cd", "8a", 0.125, 0.125, 0.125], ["Cr", "16d", 0.5, 0.5, 0.5], ["O", "32e", 0.2684, 0.2684, 0.2684]], "relaxed_in": "HSE06+D3", "starting_structure": "a measured one from the Crystallography Open Database"}, "notes_on_the_results": {"notes": ["Electronic permittivity ε∞, with the ions held: 4.44. Well below the gap and above the vibrations, the mean gives a refractive index of 2.108.", "Born charges in e, as means over directions: Cd +2.36, Cr +3.07 (principal values +2.36, +2.36 and +4.49), O −2.12.", "Static permittivity, with the ions free and the cell held: 9.44. Of the 5.00 that the ions add to the mean, 3.13 comes from the vibration at 472 cm⁻¹ (kinetic energy 67% O and 33% Cr), 0.80 from that at 153 cm⁻¹ (51% Cd, 32% Cr and 17% O) and 0.54 from that at 370 cm⁻¹ (83% Cr). The polar vibrations' mean frequency, weighted by what each adds and taken over inverse squares, is 307 cm⁻¹.", "Optical vibrations at Γ, without the longitudinal shift, in cm⁻¹: 138 (×3), 153* (×3), 206 (×3), 310 (×2), 370* (×3), 416 (×3), 438 (×3), 455 (×2), 467, 472* (×3), 477 (×2), 515 (×3), 620 (×3), 621* (×3), 685, 720. Those marked * are infrared-active. The lowest one's kinetic energy is 96% Cd, and the highest one's 100% O. With the field that a long polar wave brings, the polar vibrations reach 711 cm⁻¹ at most, so the highest frequency is still the 720 of one that isn't polar."]}, "run_times": {"this_calculation": ["Our DFT code, HSE06+D3 DFPT Γ-point phonons with their ground state (28 atoms, 18 k-points, spin-polarised): 66 min on 32 vCPUs (AMD EPYC).", "Our DFT code, HSE06 single point (28 atoms, 18 k-points, spin-polarised): 4.9 min on 16 vCPUs (Intel Xeon).", "Our DFT code, HSE06 DFPT permittivity and Born charges with their ground state (28 atoms, 18 k-points, 144-point k-mesh for the field's response in a reduced basis, 2×2×2 k-mesh for the exact exchange in that response, spin-polarised): 71 min on 32 vCPUs (Intel Xeon).", "Together these used 74 vCPU-hours."]}}